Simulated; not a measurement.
{"formula": "BaCaCo2Fe2O7", "space_group": "P1", "property": "refractive index and optical absorption", "method": {"name": "r²SCAN+U by independent particles, moved to HSE06's gap, without excitons, local fields, phonons or spin–orbit coupling", "program": "dft", "known_error": "We have no test on magnets, and in our tests on 54 other crystals with direct gaps over 1.2 eV, it missed the refractive index measured below the gap by 3% on average."}, "notes": ["In a magnet one shift for all transitions is crude, and those within an ion's own shell, which colour many such crystals, are missing.", "The onsets share the error of HSE06's gap. In our tests on 44 magnetic insulators of 3d metals, HSE06 missed the measured gap, mostly an edge of absorption, by 0.7 eV on average, and was usually too wide.", "The remaining notes are on the crystal's structure and ground state.", "In our tests on oxides, the gap in r²SCAN with a U missed measured ones by 0.5 eV on average, and was about as often too wide as too narrow.", "r²SCAN+U can choose the wrong magnetic order, or give one to a crystal that really has none."], "caution": "The crystal's structure or ground state is in some doubt; see the notes after the results.", "values": {"refractive_index_at_long_wavelengths": 2.0, "electronic_permittivity": 4.0, "refractive_index_at_589_nm": 2.08, "refractive_index_at_589_nm_by_polarisation": {"at 10° from b": 2.06, "at 46° from c": 2.08, "at 45° from c": 2.1}, "birefringence_at_long_wavelengths": 0.028, "birefringence_at_589_nm": 0.04, "abbe_number": null, "onset_of_direct_absorption_at_1_per_μm_eV": 2.97, "onset_above_band_gap_eV": 0.59, "onset_of_direct_absorption_at_10_per_μm_eV": 4.0, "direct_absorption_at_589_nm_per_μm": 0, "efficiency_of_an_ideal_solar_cell_0.5_μm_thick_by_direct_absorption_percent": 7.3}, "structure": {"cell": {"a": 6.369, "b": 6.377, "c": 10.261, "alpha": 89.72, "beta": 89.83, "gamma": 60.15}, "sites": [["Ba", "1a", 0, 0, 0], ["Ba", "1a", 0.3296, 0.3375, 0.5581], ["Ca", "1a", 0.0006, 0.0026, 0.6562], ["Ca", "1a", 0.3322, 0.3367, 0.1551], ["Co", "1a", 0.0068, 0.5152, 0.8474], ["Co", "1a", 0.324, 0.8702, 0.3483], ["Co", "1a", 0.4734, 0.0132, 0.8468], ["Co", "1a", 0.5143, 0.4771, 0.8452], ["Fe", "1a", 0.6624, 0.6763, 0.5975], ["Fe", "1a", 0.6642, 0.6687, 0.0872], ["Fe", "1a", 0.8165, 0.333, 0.3453], ["Fe", "1a", 0.8656, 0.813, 0.3415], ["O", "1a", 0.1365, 0.2058, 0.3016], ["O", "1a", 0.143, 0.1899, 0.7861], ["O", "1a", 0.185, 0.6762, 0.2886], ["O", "1a", 0.1877, 0.6623, 0.7793], ["O", "1a", 0.3571, 0.8932, 0.5332], ["O", "1a", 0.437, 0.9815, 0.0361], ["O", "1a", 0.5835, 0.4389, 0.0338], ["O", "1a", 0.6579, 0.1523, 0.7786], ["O", "1a", 0.665, 0.6717, 0.7791], ["O", "1a", 0.6741, 0.6663, 0.2781], ["O", "1a", 0.6892, 0.1384, 0.292], ["O", "1a", 0.7602, 0.3676, 0.5253], ["O", "1a", 0.8763, 0.7704, 0.5225], ["O", "1a", 0.9769, 0.5854, 0.0351]], "relaxed_in": "r²SCAN+U (U = 2.3 eV on Co and 2.5 eV on Fe)", "starting_structure": "a calculated one from the Materials Project"}, "ground_state": {"method": "r²SCAN+U", "program": "dft", "energy_above_hull_meV_per_atom": 15, "magnetic_order": "antiferromagnetic"}, "notes_on_the_results": {"notes": ["Every transition is moved up by 0.87 eV, which makes the least direct gap 2.40 eV, as in HSE06. The band gap in HSE06 is 2.38 eV, and without phonons nothing is absorbed between the two.", "The transition across r²SCAN+U's least direct gap is forbidden or nearly so: its Kane energy 2|p|²/m is under 0.01 eV. No transition at that point up to 3.0 eV higher has a mean Kane energy of 1 eV.", "Direct absorption that is under 1 per μm, but can still matter in a thick piece, begins at the least direct gap of 2.40 eV.", "Some polarisation reaches 1 per μm at 2.56 eV, and at 3.17 eV all of them do, a spread of 0.62 eV. The first polarisation lies at 18° from c and the last at 15° from b, 86° apart. In between, the strongest absorption falls back to 0.96 per μm, at 2.62 eV.", "The mean index rises by 0.0905 from 656 to 486 nm, for an Abbe number of 12.0, which doesn't count, since the crystal absorbs at or near those wavelengths.", "Sunlight (AM1.5G) offers 7.8 mA/cm² above the band gap of 2.38 eV, of which a film 500 nm thick on a mirror, with no reflection at its front, absorbs 3.9. With only the radiative loss of a perfect absorber with that gap, a film's efficiency would be 7.3%.", "The remaining notes are on the crystal's structure and ground state.", "The crystal's relaxation began in space group Cm with 26 atoms in the primitive cell, and didn't keep that symmetry."]}, "run_times": {"this_property": ["HSE06 single point with band energies (52 atoms, 8 k-points, bands at 5 k-points, spin-polarised): 5.8 min on 32 vCPUs (Intel Xeon).", "r²SCAN+U single point with independent-particle optics (52 atoms, 54 k-points, 530 bands, k·p interpolation between the k-points, spin-polarised): 12 min on 16 vCPUs (AMD EPYC).", "r²SCAN+U single point with independent-particle optics (52 atoms, 54 k-points, 1 k-point for the optics, 193 empty bands, spin-polarised): 30 min on 16 vCPUs (Intel Xeon).", "Together these used 14 vCPU-hours."]}}